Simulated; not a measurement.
{"formula": "CrRhAsO6", "space_group": "P-31c", "property": "electric field gradients and quadrupole couplings", "method": {"name": "r²SCAN+U (U = 1 eV on Cr)", "program": "dft", "known_error": "In our tests on 74 crystals, none a known magnet or with a U, 83 quadrupole couplings lay typically 10% from the measured ones, but small ones can be far off, and in four salts with nearly degenerate d orbitals Fe's Mössbauer splittings were mostly 1.6 to 3 times too large."}, "notes": ["The gradients are for atoms at rest. Vzz is the tensor's principal value of largest size. A coupling is the size of eQVzz/h, for the isotope's tabulated quadrupole moment Q (Stone, IAEA, INDC(NDS)-0833, 2021).", "The gradients are those of the magnetic state, whose order, uneven filling of the orbitals or slight distortion can give a site a gradient or an asymmetry that the structure's symmetry forbids. Where it makes a site's atoms differ, the largest is given. An NQR line leaves out the hyperfine field of that order, which would split it.", "The remaining notes are on the crystal's structure and ground state.", "r²SCAN+U can choose the wrong magnetic order, or give one to a crystal that really has none."], "caution": "Some of these results are doubtful; see the notes after them.", "values": {"sites": {"Cr": {"Vzz_1e21_V_per_m2": 1.88, "asymmetry": 0.0, "isotope": "53Cr", "quadrupole_coupling_size_MHz": 6.83, "highest_NQR_line_MHz": 3.42}, "Rh": {"Vzz_1e21_V_per_m2": 3.72, "asymmetry": 0.0}, "As": {"Vzz_1e21_V_per_m2": 1.43, "asymmetry": 0.0, "Vzz_axis": "along c", "isotope": "75As", "quadrupole_coupling_size_MHz": 10.7, "highest_NQR_line_MHz": 5.36}, "O": {"Vzz_1e21_V_per_m2": -10.8, "asymmetry": 0.99, "isotope": "17O", "quadrupole_coupling_size_MHz": 6.69, "highest_NQR_line_MHz": 1.77}}}, "structure": {"cell": {"a": 4.883, "c": 8.396}, "sites": [["Cr", "2c", "1/3", "2/3", 0.25], ["Rh", "2b", 0, 0, 0], ["As", "2d", "2/3", "1/3", 0.25], ["O", "12i", 0.0148, 0.3563, 0.6306]], "relaxed_in": "r²SCAN+U (U = 1 eV on Cr)", "starting_structure": "a calculated one from the Alexandria database"}, "ground_state": {"method": "r²SCAN+U", "program": "dft", "energy_above_hull_meV_per_atom": 91, "magnetic_order": "ferromagnetic"}, "notes_on_the_results": {"notes": ["By Löwdin's projections, As's p orbital along the axis of Vzz holds 0.66 electrons, and the two across it 0.67 each on average. These counts move charge from anions to cations, so they compare only between sites with like neighbours, and to about 0.03 electron. In our tests an imbalance of under 0.2 electron followed the gradient poorly.", "At Cr, Rh and O, a coarser mesh of k-points may change the gradient by up to a quarter, or by 0.04 × 10²¹ V/m² where it is small.", "Where the asymmetry is near 1, Vzz's sign and axis say little.", "The remaining notes are on the crystal's structure and ground state.", "The Cr ions lie on a symmetry axis and, by a rough count from the net moment, may have their d level partly filled. Uniform strains that split it led to no clearly lower state, but no run started from a Jahn–Teller distortion that alternates from ion to ion. So r²SCAN+U could have missed a gap that needs such a distortion, or an order of the orbitals or charges.", "The electrons with a U may settle in several states, and this is the lowest that a search found in this cell.", "The crystal comes out as a metal with its U, which suits insulators: a U favours moments, and an order of charges or orbitals that would open a gap can be missed."]}, "run_times": {"this_property": ["r²SCAN+U single point with electric field gradients, 2 runs (18 atoms, spin-polarised): 17 s (600 k-points) and 42 s (1,296 k-points) on 16 vCPUs (AMD EPYC).", "r²SCAN+U single point (18 atoms, 600 k-points, spin-polarised): 26 s on 16 vCPUs (AMD EPYC).", "Together these used 23 vCPU-minutes."]}}